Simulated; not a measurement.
{"formula": "Mg", "space_group": "P6_3/mmc", "property": "the elastic constants, and the bulk, shear and Young's moduli", "method": {"name": "small strains, starting from the crystal as relaxed in vdW-DF2", "program": "VASP 6.6.1", "run_in": "vdW-DF2", "as_run": ["VASP strained the relaxed crystal, in vdW-DF2."], "in_general": "The cell is strained slightly along each independent direction, its atoms are relaxed, and the elastic constants are read from the stresses, in the ground state's own method and magnetic order. The moduli are Hill's means for a dense polycrystal at 0 K. They say how a perfect crystal gives at first, and nothing of when it yields or breaks. Our DFT code, VASP or ABINIT gives the forces and stresses, and our own scripts fit the constants to them. Outside our DFT code they also relax the atoms, and they correct VASP's stress for its cutoff."}, "notes": ["VASP strained the relaxed crystal, in vdW-DF2."], "values": {"bulk_modulus_in_GPa": 32, "shear_modulus_in_GPa": 15, "Young's_modulus_in_GPa": 38}, "structure": {"cell": {"a": 3.193, "c": 5.24}, "sites": [["Mg", "2c", "1/3", "2/3", 0.25]], "relaxed_in": "vdW-DF2", "starting_structure": "a measured one from the Crystallography Open Database"}, "notes_on_the_results": {"notes": ["Elastic constants in GPa (atoms relaxed under strains of about 2%, x along a and y in the plane of a and b): C₁₁ = 53.7, C₁₂ = 25.1, C₁₃ = 19.7, C₃₃ = 53.6, C₄₄ = 13.9.", "A polycrystal, by Hill's mean: bulk modulus 32.2 GPa, shear modulus 14.8 GPa, Young's modulus 38.5 GPa, Poisson's ratio 0.30."]}, "run_times": {"this_calculation": ["The learned potential PET-OMat, finite-difference Hessian to precondition DFT's relaxation, 4 runs (2 atoms): 1 to 11 s each on 4 vCPUs (AMD EPYC), summing to 22 s.", "VASP, vdW-DF2 relaxation in a fixed cell for the elastic constants, 4 runs (2 atoms, 10,816 k-points): from 51 s (1 step) to 7.9 min (3 steps) on 16 vCPUs, summing to 17 min.", "Together these used 4.5 vCPU-hours."]}}